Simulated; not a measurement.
{"formula": "C6H11NO4", "space_group": "C2", "property": "spontaneous polarisation and its reversal", "method": {"name": "r²SCAN+rVV10, with a search for a non-polar structure from which the Berry phase could be followed, at 0 K", "program": "The DFT code, with our own scripts for that search", "known_error": "The error of these figures isn't known, since our tests against measurement counted no such run."}, "notes": ["References were sought only in the crystal's primitive cell. An antipolar order that needs a larger cell wasn't tried, and could lie far lower, even below the crystal.", "The search can miss a real ferroelectric, as in our tests it did NaNO₂, which reverses by turning its groups.", "The remaining notes are on the crystal's structure and ground state.", "In a crystal of molecules, the gap in r²SCAN+rVV10 was typically 35 to 45% narrower than by G₀W₀ in our tests."], "caution": "Some of these results are doubtful; see the notes after them.", "structure": {"cell": {"a": 10.206, "b": 4.518, "c": 15.824, "beta": 102.1}, "sites": [["C", "4c", 0.051, 0, 0.2739], ["C", "4c", 0.0849, 0.1328, 0.7665], ["C", "4c", 0.1264, 0.1833, 0.3475], ["C", "4c", 0.1524, 0.9762, 0.8496], ["C", "4c", 0.1596, 0.7978, 0.5697], ["C", "4c", 0.2162, 0.6299, 0.1101], ["H", "4c", -0.0049, 0.806, 0.9011], ["H", "4c", 0.0099, 0.1787, 0.9087], ["H", "4c", 0.04, 0.7776, 0.2993], ["H", "4c", 0.0715, 0.3656, 0.7814], ["H", "4c", 0.0581, 0.727, 0.5696], ["H", "4c", 0.1148, -0.0226, 0.2269], ["H", "4c", 0.1205, -0.0432, 0.9757], ["H", "4c", 0.1715, 1.0352, 0.5815], ["H", "4c", 0.1517, 0.1268, 0.721], ["H", "4c", 0.1731, 0.7445, 0.8387], ["H", "4c", 0.1866, 0.7402, 0.5087], ["O", "4c", 0.0764, 0.3548, 0.3906], ["O", "4c", 0.1088, 0.5195, 0.1236], ["O", "4c", 0.2263, 0.863, 0.0689], ["O", "4c", 0.2416, 0.6338, 0.6397], ["N", "4c", 0.0632, -0.0161, 0.9131]], "relaxed_in": "r²SCAN+rVV10", "starting_structure": "a measured one from the Crystallography Open Database"}, "values": {"spontaneous_polarisation_μC_per_cm2": null, "switching_barrier_upper_bound_meV_per_atom": null, "polar_well_depth_upper_bound_meV_per_atom": null, "ideal_switching_field_upper_bound_MV_per_cm": null}, "ground_state": {"method": "r²SCAN+rVV10", "program": "dft", "energy_above_hull_meV_per_atom": 137, "magnetic_order": "none"}, "notes_on_the_results": {"notes": ["This run failed a check, so its figures are only in these notes, as calculated, and aren't given as values. The non-polar structure that was found is so distant that, without a firm path to it, it says little of the polar well.", "No polarisation or barrier is given. The reference is a non-polar structure halfway to the reversed crystal, but it has no gap, or one under 0.15 eV, in r²SCAN+rVV10 (whose gaps are usually too narrow). Each atom is taken straight to a nearby place of its kind in the reversed copy, so routes on which a group turns far, and most on which layers slide, aren't tried.", "Relaxed with its symmetry held, the reference has space group C2/m, and came out 574 meV per atom above the crystal.", "With its own axes and origin, it has a = 11.606 Å, b = 3.384 Å, c = 18.093 Å and beta = 102.27°, with C at 4i (0.0836, 0, 0.3819), C at 4i (0.19, 0, 0.2676), C at 4i (0.2004, 0, 0.352), C at 4i (0.2732, 0, 0.1532), C at 4i (0.2829, 0, 0.2353), C at 4i (0.3855, 0, 0.0611), H at 4i (0.0997, 0, 0.2345), H at 4i (0.1133, 0, 0.9501), H at 4i (0.3053, 0, 0.018), H at 4i (0.3534, 0, 0.8601), H at 4i (0.3557, 0, 0.5136), H at 4i (0.3719, 0, 0.2697), H at 4i (0.4742, 0, 0.0517), H at 8j (0.1378, 0.2662, 0.6035), H at 8j (0.1881, 0.3722, 0.3523), O at 4i (0.0119, 0, 0.6573), O at 4i (0.282, 0, 0.8796), O at 4i (0.3804, 0, 0.1373), O at 4i (0.41, 0, 0.5635) and N at 4i (0.3121, 0, 0.4054).", "The reference lies so high that it says little of how firmly the crystal is polar, and no depth is given for the polar well.", "The search found only far references, which take a large shear, or a shift of over 1.2 Å for some atom or 0.56 Å as a root mean square. A real crystal may well not switch by so long a route.", "Of five far references that were found, DFT was given only the nearest two.", "The remaining notes are on the crystal's structure and ground state.", "Its volume ends 9% smaller and its cell's c ends 8% shorter than in the measured structure from which it began. The calculation leaves out thermal and zero-point expansion."]}, "run_times": {"this_property": ["The learned potential PET-OMat, screening of polarisation-switching paths (44 atoms, 5 paths): 4.5 min on 4 vCPUs (AMD EPYC).", "r²SCAN+rVV10 relaxation, 6 runs (44 atoms): from 29 s (30 k-points, 26 steps) to 63 s (80 k-points, 16 steps) on 16 vCPUs (Intel Xeon), summing to 4.5 min.", "Together these used 90 vCPU-minutes."]}}